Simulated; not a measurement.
{"formula": "SrPb2(BO3)2", "space_group": "P-3", "property": "electric field gradients and quadrupole couplings", "method": {"name": "r²SCAN+rVV10", "program": "dft", "known_error": "In our tests on 74 crystals, 83 quadrupole couplings of various elements lay typically 10% from the measured ones, and within 25% four times in five, though small ones can be far off."}, "notes": ["The gradients are for atoms at rest. Vzz is the tensor's principal value of largest size. A coupling is the size of eQVzz/h, for the isotope's tabulated quadrupole moment Q (Stone, IAEA, INDC(NDS)-0833, 2021).", "Spin–orbit coupling is left out, which can move the gradients at and beside Pb. In our tests it moved some heavy elements' by next to nothing, and Bi's in Bi₂Se₃ by over half.", "We haven't compared a gradient at Pb with measurement, so the known error doesn't cover it.", "The remaining notes are on the crystal's structure and ground state.", "The gap in r²SCAN+rVV10 is typically 20 to 30% too narrow, by our tests."], "caution": "Some of these results are doubtful; see the notes after them.", "structure": {"cell": {"a": 5.104, "c": 8.218}, "sites": [["Sr", "1a", 0, 0, 0], ["Pb", "2d", "1/3", "2/3", 0.3413], ["B", "2d", "1/3", "2/3", 0.8045], ["O", "6g", 0.0572, 0.4035, 0.8064]], "relaxed_in": "r²SCAN+rVV10", "starting_structure": "a calculated one from the Alexandria database"}, "values": {"sites": {"Sr": {"Vzz_1e21_V_per_m2": -6.39, "asymmetry": 0.0, "isotope": "87Sr", "quadrupole_coupling_size_MHz": 47.2, "highest_NQR_line_MHz": 7.86}, "Pb": {"Vzz_1e21_V_per_m2": -34.9, "asymmetry": 0.0}, "B": {"Vzz_1e21_V_per_m2": 2.63, "asymmetry": 0.0, "Vzz_axis": "along c", "isotope": "11B", "quadrupole_coupling_size_MHz": 2.58, "highest_NQR_line_MHz": 1.29}, "O": {"Vzz_1e21_V_per_m2": 6.34, "asymmetry": 0.95, "isotope": "17O", "quadrupole_coupling_size_MHz": 3.92, "highest_NQR_line_MHz": 1.05}}}, "ground_state": {"method": "r²SCAN+rVV10", "program": "dft", "energy_above_hull_meV_per_atom": 38, "magnetic_order": "none"}, "notes_on_the_results": {"notes": ["By Löwdin's projections, B's p orbital along the axis of Vzz holds 0.55 electrons, and the two across it 0.64 each on average. These counts move charge from anions to cations, so they compare only between sites with like neighbours, and to about 0.03 electron. In our tests an imbalance of under 0.2 electron followed the gradient poorly.", "Where the asymmetry is near 1, Vzz's sign and axis say little."]}, "run_times": {"this_property": ["r²SCAN+rVV10 single point with electric field gradients (11 atoms, 243 k-points): 21 s on 4 vCPUs (Intel Xeon).", "r²SCAN+rVV10 single point (11 atoms, 243 k-points): 24 s on 4 vCPUs (Intel Xeon).", "Together these used 3.0 vCPU-minutes."]}}